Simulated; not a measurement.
{"formula": "Tl2CdMnF6", "space_group": "Fm-3m", "property": "refractive index and optical absorption", "method": {"name": "r²SCAN+U by independent particles, moved to HSE06's gap, without excitons, local fields, phonons or spin–orbit coupling", "program": "dft", "known_error": "We have no test on magnets, and in our tests on 54 other crystals with direct gaps over 1.2 eV, it missed the refractive index measured below the gap by 3% on average."}, "notes": ["In a magnet one shift for all transitions is crude, and those within an ion's own shell, which colour many such crystals, are missing. Its magnetic order, with its orbitals, has less symmetry than the given structure, and so adds to any difference between polarisations. Domains, or warmth, would average that part out. If p, d or f levels of Tl form a band edge, spin–orbit coupling mixes them, which can brighten a weak or forbidden transition, though not one that parity forbids, and can shrink the spread between polarisations.", "Spin–orbit coupling, which is left out, narrows the band gap by an estimated 0.16 eV, and may move the onsets by as much.", "The onsets share the error of HSE06's gap. In our tests on 44 magnetic insulators of 3d metals, HSE06 missed the measured gap, mostly an edge of absorption, by 0.7 eV on average, and was usually too wide.", "The remaining notes are on the crystal's structure and ground state.", "In our tests on five chlorides and bromides, the gap in r²SCAN with a U was up to 1.5 eV too narrow. We have tested no fluoride, whose gap may be several eV too narrow.", "With spin–orbit coupling a gap in r²SCAN+U is usually too narrow, so it needn't be nearer the real one than the gap without.", "r²SCAN+U can choose the wrong magnetic order, or give one to a crystal that really has none."], "caution": "Some of these results are doubtful; see the notes after them.", "values": {"refractive_index_at_long_wavelengths": 1.77, "electronic_permittivity": 3.14, "refractive_index_at_589_nm": 1.81, "abbe_number": 30, "onset_of_direct_absorption_at_1_per_μm_eV": 4.02, "onset_above_band_gap_eV": 0.61, "onset_of_direct_absorption_at_10_per_μm_eV": 4.77, "direct_absorption_at_589_nm_per_μm": 0, "efficiency_of_an_ideal_solar_cell_0.5_μm_thick_by_direct_absorption_percent": 0.1}, "structure": {"cell": {"a": 8.646}, "sites": [["Tl", "8c", 0.25, 0.25, 0.25], ["Cd", "4a", 0, 0, 0], ["Mn", "4b", 0.5, 0.5, 0.5], ["F", "24e", 0.2567, 0, 0]], "relaxed_in": "r²SCAN+U (U = 1.7 eV on Mn)", "starting_structure": "a calculated one from the Alexandria database"}, "ground_state": {"method": "r²SCAN+U", "program": "dft", "energy_above_hull_meV_per_atom": 0, "magnetic_order": "antiferromagnetic"}, "notes_on_the_results": {"notes": ["Every transition is moved up by 0.94 eV, which makes the least direct gap 3.49 eV, as in HSE06. The band gap in HSE06 is 3.41 eV, and without phonons nothing is absorbed between the two.", "The transition across r²SCAN+U's least direct gap is forbidden or nearly so: its Kane energy 2|p|²/m is under 0.01 eV. The first transition at that point whose mean Kane energy is 1 eV or more lies 2.13 eV higher.", "Direct absorption that is under 1 per μm, but can still matter in a thick piece, begins at the least direct gap of 3.49 eV.", "Some polarisation reaches 1 per μm at 3.93 eV, and at 4.12 eV all of them do, a spread of 0.20 eV.", "Up to 10 eV, the mean ε₂, smoothed by 0.1 eV, has peaks of 0.84 at 4.8 eV, 4.1 at 8.1 eV and 5.1 at 9.3 eV.", "The order of its spins splits polarisations that the given structure makes alike, so the spread of the onsets is unsure, and the birefringence may owe something to that order."]}, "run_times": {"this_property": ["HSE06 single point with band energies (20 atoms, 32 k-points, bands at 2 k-points, spin-polarised): 32 s on 16 vCPUs (Intel Xeon).", "r²SCAN+U single point with independent-particle optics (20 atoms, 108 k-points, 180 bands, k·p interpolation between the k-points, spin-polarised): 3.9 min on 4 vCPUs (Intel Xeon).", "r²SCAN+U single point with independent-particle optics (20 atoms, 108 k-points, 1 k-point for the optics, 44 empty bands, spin-polarised): 31 s on 16 vCPUs (Intel Xeon).", "Together these used 32 vCPU-minutes."]}}